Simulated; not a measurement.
{"series": "Ru(tmm)* + O* → Ru(CH2C(CH)CH2)* + OH* (tmm is trimethylenemethane, C4H6), on the clean faces of conductors", "what_changes": "the face", "about": "These values are gathered from the members' own records, and the series may have further members that aren't given here. A pair of members is compared in the methods that have both. The methods disagree on it if two put it in opposite orders, each by more than any stated margin, and it's otherwise too close to tell if one is within that margin. Signs are counted likewise. A percentage is null where the mean size is within the margin. Agreement between methods doesn't show that they're right.", "quantities": [{"quantity": "the reaction's energy, in eV", "methods_and_checks": ["Plane-wave PAW DFT. rev-vdW-DF2 made the structures and vibrations, from starts that learned potentials proposed, and r²SCAN+rVV10, optB88-vdW and RPBE are single points on those structures. optB88-vdW is close kin to rev-vdW-DF2, so their agreement shows little, and RPBE has no dispersion, so it binds large fragments too weakly. A star marks what is adsorbed. Each fragment is alone in its cell on a clean face, where a film that grows is crowded and rough. Energies are electronic, with no zero-point energy unless they say so. Against 9 binding energies of H, O and small molecules on Ru, Rh and Ir, derived from measurements, the mean absolute error was 0.33 eV (29% of the mean size) in rev-vdW-DF2, 0.49 (43%) in r²SCAN+rVV10, 0.33 (29%) in optB88-vdW and 0.29 (25%) in RPBE. In rev-vdW-DF2, all of them were too strong. RPBE's error is mostly that of NH₃ and two alkanes, which it binds too weakly or not at all. In rev-vdW-DF2, 7 differences between them of over 0.2 eV (0.61 on average) were 25% off, and 100% had the right sign. So rev-vdW-DF2 missed our pass mark (0.2 eV and 25%, with differences under 50% off and 85% right in sign). Trends between faces are barely tested. No measured case had a halogen, a precursor or a large ligand, or was on Mo or a compound. In all 26 whole reactions that were checked against tabulated enthalpies (of metal halides, carbonyls and RuO₄), all four methods put the way from the gaseous precursor to the film too far uphill, by a mean 1.6 to 1.9 eV a molecule (47% to 57% of the mean size). Their spread doesn't show this error, and how it's shared among the steps is unknown."], "members": [{"member": "Ru(0001)", "rev-vdW-DF2": 0.33, "r²SCAN+rVV10": 0.41, "optB88-vdW": 0.26, "RPBE": 0.27}, {"member": "Ru(10-11)", "rev-vdW-DF2": 0.32, "r²SCAN+rVV10": 0.32, "optB88-vdW": 0.39, "RPBE": 0.47}, {"member": "Ru(10-15)", "rev-vdW-DF2": 0.21, "r²SCAN+rVV10": 0.17, "optB88-vdW": 0.25, "RPBE": 0.43}], "agreement": {"margin": 0.05, "all methods but RPBE": {"on_each_member's_sign": {"agree": 3, "disagree": 0}, "on_each_pair's_order": {"agree": 1, "disagree": 1, "too_close_to_tell": 1}}, "all methods": {"on_each_member's_sign": {"agree": 3, "disagree": 0}, "on_each_pair's_order": {"agree": 0, "disagree": 2, "too_close_to_tell": 1}}, "r²SCAN+rVV10 against rev-vdW-DF2": {"on_each_member's_sign": {"agree": 3, "disagree": 0}, "on_each_pair's_order": {"agree": 2, "disagree": 0, "too_close_to_tell": 1}, "mean_difference": 0.0133, "mean_absolute_difference_as_percent_of_the_mean_size": 14.0, "mean_absolute_difference_in_changes_between_members_as_percent_of_their_mean_size": 100.0}, "optB88-vdW against rev-vdW-DF2": {"on_each_member's_sign": {"agree": 3, "disagree": 0}, "on_each_pair's_order": {"agree": 1, "disagree": 0, "too_close_to_tell": 2}, "mean_difference": 0.0133, "mean_absolute_difference_as_percent_of_the_mean_size": 20.9, "mean_absolute_difference_in_changes_between_members_as_percent_of_their_mean_size": 116.7}, "RPBE against rev-vdW-DF2": {"on_each_member's_sign": {"agree": 3, "disagree": 0}, "on_each_pair's_order": {"agree": 0, "disagree": 1, "too_close_to_tell": 2}, "mean_difference": 0.103, "mean_absolute_difference_as_percent_of_the_mean_size": 50.0, "mean_absolute_difference_in_changes_between_members_as_percent_of_their_mean_size": 233.3}}}, {"quantity": "the barrier, as the rise from the reactants to the highest of them, the top and the products, in eV", "methods_and_checks": ["Plane-wave PAW DFT. rev-vdW-DF2 made the structures and vibrations, from starts that learned potentials proposed, and r²SCAN+rVV10, optB88-vdW and RPBE are single points on those structures. optB88-vdW is close kin to rev-vdW-DF2, so their agreement shows little, and RPBE has no dispersion, so it binds large fragments too weakly. A star marks what is adsorbed. Each fragment is alone in its cell on a clean face, where a film that grows is crowded and rough. Energies are electronic, with no zero-point energy unless they say so. Against 15 barriers of small molecules on Ru, Rh, Ir and NiAl, derived from measurements (three are those of functionals that match molecular beams, one of them RPBE), the mean absolute error was 0.41 eV (46% of the mean size) in rev-vdW-DF2, 0.50 (55%) in r²SCAN+rVV10, 0.35 (39%) in optB88-vdW and 0.16 (18%) in RPBE. On average rev-vdW-DF2 put the 7 from the gas 0.56 eV (77%) too low, the 5 splittings on the surface 0.29 eV (31%) too low and the 3 recombinations 0.28 eV (22%) too high. In rev-vdW-DF2, 29 differences between them of over 0.2 eV (0.87 on average) were 58% off, and 86% had the right sign. So rev-vdW-DF2 missed our pass mark (0.2 eV and 25%, with differences under 50% off and 85% right in sign). RPBE met it. Trends between faces are barely tested. No measured case had a halogen, a precursor or a large ligand, or was on Mo or a silicide. In all 26 whole reactions that were checked against tabulated enthalpies (of metal halides, carbonyls and RuO₄), all four methods put the way from the gaseous precursor to the film too far uphill, by a mean 1.6 to 1.9 eV a molecule (47% to 57% of the mean size). Their spread doesn't show this error, and how it's shared among the steps is unknown."], "members": [{"member": "Ru(0001)", "rev-vdW-DF2": 1.52, "r²SCAN+rVV10": 1.66, "optB88-vdW": 1.48, "RPBE": 1.44}, {"member": "Ru(10-11)", "rev-vdW-DF2": 1.38, "r²SCAN+rVV10": 1.46, "optB88-vdW": 1.46, "RPBE": 1.55}, {"member": "Ru(10-15)", "rev-vdW-DF2": 1.8, "r²SCAN+rVV10": 1.84, "optB88-vdW": 1.92, "RPBE": 1.99}], "agreement": {"margin": 0.05, "all methods but RPBE": {"on_each_member's_sign": {"agree": 3, "disagree": 0}, "on_each_pair's_order": {"agree": 2, "disagree": 0, "too_close_to_tell": 1}}, "all methods": {"on_each_member's_sign": {"agree": 3, "disagree": 0}, "on_each_pair's_order": {"agree": 2, "disagree": 1}}, "r²SCAN+rVV10 against rev-vdW-DF2": {"on_each_member's_sign": {"agree": 3, "disagree": 0}, "on_each_pair's_order": {"agree": 3, "disagree": 0}, "mean_difference": 0.0867, "mean_absolute_difference_as_percent_of_the_mean_size": 5.5, "mean_absolute_difference_in_changes_between_members_as_percent_of_their_mean_size": 23.8}, "optB88-vdW against rev-vdW-DF2": {"on_each_member's_sign": {"agree": 3, "disagree": 0}, "on_each_pair's_order": {"agree": 2, "disagree": 0, "too_close_to_tell": 1}, "mean_difference": 0.0533, "mean_absolute_difference_as_percent_of_the_mean_size": 5.1, "mean_absolute_difference_in_changes_between_members_as_percent_of_their_mean_size": 38.1}, "RPBE against rev-vdW-DF2": {"on_each_member's_sign": {"agree": 3, "disagree": 0}, "on_each_pair's_order": {"agree": 2, "disagree": 1}, "mean_difference": 0.0933, "mean_absolute_difference_as_percent_of_the_mean_size": 9.4, "mean_absolute_difference_in_changes_between_members_as_percent_of_their_mean_size": 64.3}}}]}